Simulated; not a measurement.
{"formula": "Zr3CoIr", "space_group": "C2/m", "property": "magnetic ordering temperature, exchange couplings and magnons", "method": {"name": "r²SCAN linear response, with a classical Monte Carlo", "program": "The DFT code and UppASD 6.0.2"}, "notes": ["The spins are turned slightly, with all the electrons free to relax, and the energy is mapped on E = −Σ J e·e over pairs of unit vectors, so a positive J favours parallel spins.", "The model leaves out anisotropy, which can hold a collinear order against a small gain.", "The Curie–Weiss temperature is much rougher than an ordering temperature, and can have the wrong sign where couplings compete.", "A coupling's neighbours are the number of such pairs that an atom of its first site has, on average.", "An element's sites are numbered as they come in the structure.", "The values leave out spin–orbit coupling.", "The remaining notes are on the crystal's structure and ground state.", "r²SCAN puts the magnetic metals Cr, Fe and Co too low in energy beside many of their compounds, so one that has been made can seem unstable, most of all where that element is among its competing phases."], "caution": "Some of these results are doubtful; see the notes after them.", "structure": {"cell": {"a": 9.264, "b": 5.715, "c": 7.887, "beta": 115.58}, "sites": [["Zr", "4i", -0.0012, 0, 0.2175], ["Zr", "4i", 0.2971, 0, 0.6414], ["Zr", "4i", 0.3088, 0, 0.1664], ["Co", "4g", 0, 0.3088, 0], ["Ir", "4h", 0, 0.2583, 0.5]], "relaxed_in": "r²SCAN", "starting_structure": "a calculated one from the Alexandria database"}, "values": {"curie_temperature_K": null, "mean_field_temperature_K": null, "curie_weiss_temperature_K": 92, "model_keeps_the_order": false, "magnon_bandwidth_meV": null, "mean_spins_by_hirshfeld_partitioning_μB": {"Co": 0.49}, "chief_couplings": [{"pair": "Co–Co", "distance_Å": 2.19, "neighbours": 1, "J_meV": 9.8}, {"pair": "Co–Co", "distance_Å": 3.53, "neighbours": 1, "J_meV": 4.1}, {"pair": "Co–Co", "distance_Å": 4.68, "neighbours": 2, "J_meV": 0.39}, {"pair": "Co–Co", "distance_Å": 5.44, "neighbours": 4, "J_meV": 0.13}, {"pair": "Co–Co", "distance_Å": 5.72, "neighbours": 2, "J_meV": 4.1}, {"pair": "Co–Co", "distance_Å": 7.89, "neighbours": 1, "J_meV": 0.32}, {"pair": "Co–Co", "distance_Å": 7.89, "neighbours": 4, "J_meV": 0.15}, {"pair": "Co–Co", "distance_Å": 8.64, "neighbours": 2, "J_meV": -0.5}]}, "ground_state": {"method": "r²SCAN", "program": "dft", "energy_above_hull_meV_per_atom": 147, "magnetic_order": "ferromagnetic", "kind_of_order_is_decided_in_this_method": false}, "notes_on_the_results": {"notes": ["In this calculation it is a metal. The moment on Zr1 (0.11 μB) counts as induced, and not as a spin. Induced moments are by Hirshfeld's partitioning. The spins of Co are given the atoms' own moments, by Hirshfeld's partitioning, since the DFT code's figure for the moment that turns with each is much smaller, or of the other sign. The magnons depend on that choice, and are rough.", "All of one atom's couplings add up to: Co +23.8 meV. The model fades them out between 12 and 24 Å, and each sum is of the faded ones, though the chief couplings are given whole.", "Cooled in UppASD, the model ends in a spiral with a period of about 22 Å, 0.71 meV per spin below this order. That gain is 5.6% of the cooled state's energy. In that state the Co–Co pairs at 7.89 Å that are parallel in this order have a mean cosine of +0.29, and the Co–Co pairs at 8.64 Å that are parallel in this order have a mean cosine of −0.59.", "In a classical Monte Carlo (UppASD) the cooled state orders at 48 K, against 97 K in mean field. Since that state isn't the collinear order that was calculated, neither of its temperatures is given as a value. Couplings from small turns may not hold so far from the calculated order, so they suggest only that turning some spins would lower it. Moments this small change their size as they turn, which the model leaves out, so the temperatures may be wrong by a factor of two or more.", "The response is on a k-mesh of 486 points, with a smearing of 0.1 eV.", "A metal's distant couplings converge slowly. In our test on 142 metals of up to 16 atoms, by the force theorem, a k-mesh 1.5 times as fine, with the couplings faded out by 36 Å, changed the mean-field temperature by a median 1%. It changed those stiffnesses and magnon speeds that we would give as values by a median 3%, and one in ten by over 14%, and it reversed the order's stability against small turns in 9 of the metals.", "The remaining notes are on the crystal's structure and ground state.", "The magnetic order is undecided, since the lowest states are too close to rank with confidence. DFT often gives a metal weak moments that the real one lacks, so this one's may not be real."]}, "run_times": {"this_property": ["r²SCAN single point (10 atoms, 75 k-points, spin-polarised, light settings): 25 s on 4 vCPUs (Intel Xeon).", "r²SCAN single point with exchange couplings (10 atoms, 486 k-points, spin-polarised): 9.9 min on 16 vCPUs (Intel Xeon).", "UppASD, classical Heisenberg Monte Carlo temperature scan with the model's ground state (2 spins and 622 couplings per cell, supercells of some thousands of spins): 4.3 min on 2 vCPUs (AMD EPYC).", "Together these used 2.8 vCPU-hours."]}}